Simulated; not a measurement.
{"formula": "Sm", "space_group": "R-3m", "property": "sound speeds, the Debye temperature, and rough estimates of the thermal conductivity", "method": {"name": "Christoffel's equation for sound, starting from the crystal as relaxed in PBE+D3", "program": "dft", "run_in": "PBE+D3", "by_quantity": ["Debye temperature, longitudinal speed of sound, transverse speed of sound: PBE+D3, from the elastic constants"], "in_general": "The elastic constants, from strained cells in the ground state's own method, give the speeds and the Debye temperature. Cahill's model gives the conductivity of a glass, and Slack's formula a rough one for the crystal, with no scattering calculated and the anharmonicity guessed from Poisson's ratio. In our test on 51 measured crystals, with r²SCAN's elastic constants, Slack's was typically off by a factor of 2.6, either way. The ground state's own program gives the stresses. Our own scripts fit the elastic constants to them, and apply the published formulas.", "caveats": ["Our PAW files hold the 4f electrons of Sm in the core, as those of a trivalent ion, so its 4f moments and levels are left out unless a method treats that shell by name."]}, "values": {"longitudinal_sound_speed_of_a_polycrystal_in_km/s": 3.04, "shear_sound_speed_of_a_polycrystal_in_km/s": 1.78, "Debye_mean_of_the_sound_speeds_in_km/s": 1.96, "highest_sound_speed_in_any_direction_in_km/s": 3.24, "lowest_sound_speed_in_any_direction_in_km/s": 1.58, "acoustic_impedance_of_a_polycrystal_in_MRayl": 23.5, "Debye_temperature_from_the_elastic_constants_in_K": 184, "least_lattice_thermal_conductivity_at_300_K_by_Cahill's_model_in_W/(m_K)": 0.35, "lattice_thermal_conductivity_at_300_K_by_Slack's_formula_in_W/(m_K)": null}, "structure": {"cell": {"a": 3.597, "c": 25.912}, "sites": [["Sm", "3a", 0, 0, 0], ["Sm", "6c", 0, 0, 0.2225]], "relaxed_in": "PBE+D3", "starting_structure": "a measured one from the Crystallography Open Database"}, "notes_on_the_results": {"notes": ["Sound, from the elastic constants by the DFT code's PBE+D3: in a polycrystal 3.04 km/s lengthwise and 1.78 in shear, from a bulk modulus of 38.8 GPa, a shear modulus of 24.4 GPa and a density of 7.74 g/cm³. Its acoustic impedance is 23.5 MRayl.", "The three waves' speeds in km/s are 3.09, 1.88 and 1.58 along a; 3.24, 1.66 and 1.66 along c. Over all directions they range from 1.58 to 3.24.", "Debye temperature: 184 K, from a mean speed of 1.96 km/s, which is over the single crystal's directions and weights the slowest waves most.", "Cahill's model gives 0.35 W/(m K) at 300 K for the conductivity that its lattice would have as a glass, which is roughly the least that it could have.", "In PBE+D3 it is a metal, whose electrons carry and scatter heat, so Slack's estimate is left out."]}, "run_times": {"this_calculation": ["PBE+D3 relaxation in a fixed cell for the elastic constants, 4 runs (3 atoms, 21×21×21 k-mesh): from 38 s (2 steps) to 69 s (3 steps) on 16 vCPUs, summing to 3.2 min."]}}